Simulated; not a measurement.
{"formula": "Er2WO6", "space_group": "P2/c", "property": "band gap under pressure", "method": {"name": "r²SCAN, from cells of slightly less and more volume with the shape and atoms relaxed, at 0 K", "program": "our DFT code", "known_error": "In our tests of r²SCAN on nine mostly stiff crystals without moments, the gap's dE/d ln V was on average 1.0 eV from the measured one and its dE/dP 7 meV per GPa, though a soft crystal's error per GPa can be many times that; none of those tests used our PAW files with 4f in the core."}, "notes": ["With 4f held in the core, the band edges are those of the other electrons, and the real crystal may have a 4f level between them.", "The slopes leave out spin–orbit coupling, which can change them.", "The remaining notes are on the crystal's structure and ground state.", "Er is calculated as trivalent, with its 4f electrons held in the core, so their moment and levels are left out. Its PAW file is pslibrary's, regenerated with an added f projector that was set by agreement with VASP.", "The gap in r²SCAN is usually too narrow, but the 4f levels that are left out, above all Pr's and Tb's, can really lie inside a wide gap, and make the real one narrower still.", "The ground state's values with spin–orbit coupling are our DFT code's without it, plus the changes that VASP finds in r²SCAN, since our DFT code can't add it with our PAW files that hold 4f electrons in the core."], "structure": {"cell": {"a": 7.559, "b": 5.286, "c": 11.255, "beta": 104.71}, "sites": [["Er", "2e", 0, 0.182, 0.25], ["Er", "2f", 0.5, 0.2381, 0.25], ["Er", "4g", 0.2976, 0.3144, 0.9219], ["W", "4g", 0.221, 0.2456, 0.6132], ["O", "4g", 0.0115, 0.1419, 0.8875], ["O", "4g", 0.133, 0.3477, 0.4507], ["O", "4g", 0.2111, 0.4845, 0.2292], ["O", "4g", 0.2865, 0.036, 0.7728], ["O", "4g", 0.3507, 0.0264, 0.07], ["O", "4g", 0.438, 0.4623, 0.6035]], "relaxed_in": "r²SCAN", "starting_structure": "a calculated one from the Materials Project"}, "values": {"gap_slope_with_pressure_meV_per_GPa": 8.8, "gap_slope_with_log_volume_eV": -1.55, "least_direct_gap_slope_with_log_volume_eV": -1.7, "hydrostatic_bulk_modulus_GPa": 176}, "ground_state": {"method": "r²SCAN", "program": "our DFT code", "energy_above_hull_meV_per_atom": 0, "band_gap_eV": 3.75, "band_gap_with_spin_orbit_eV": 3.67, "magnetic_order_without_4f_moments": "none"}, "notes_on_the_results": {"notes": ["With 2% less and more volume (steps of 0.02 in ln V), and the shape and atoms relaxed, the pressure changes by +3.68 and −3.37 GPa, which is a bulk modulus of 176 GPa. Each 1% of volume changes a by 0.37%, b by 0.28% and c by 0.32%, and the angles too.", "The r²SCAN gap changes by +28 meV when squeezed and by −35 meV when stretched, so dE/d ln V is −1.55 eV and dE/dP is 8.8 meV per GPa.", "The least direct gap changes by +33 meV when squeezed and by −35 meV when stretched, so its dE/d ln V is −1.70 eV and its dE/dP is 9.7 meV per GPa."]}, "run_times": {"this_property": ["Our DFT code, r²SCAN relaxation in a fixed cell, 7 runs (36 atoms, 96 k-points): from 25 s (1 step) to 55 s (6 steps) on 16 vCPUs, summing to 4.9 min.", "Our DFT code, r²SCAN single point with band energies, 3 runs (36 atoms, 24 k-points, bands at 57 k-points): 15 to 21 s each on 16 vCPUs (AMD EPYC), summing to 55 s.", "Together these used 93 vCPU-minutes."]}}